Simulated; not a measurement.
{"formula": "ZrS2", "space_group": "P-3m1", "property": "phonon spectrum", "method": {"name": "harmonic phonons by finite displacements in r²SCAN+rVV10", "program": "The DFT code for the forces and phonopy 4.13 for the interpolation, with our own scripts for the force constants and sums", "known_error": "In our tests of r²SCAN on insulators without moments, the highest optical frequency at Γ, without any longitudinal shift, was typically 1.3% from the measured one (91 crystals) and the entropy at 298 K 1.2% (62), with nine in ten within about 6 and 4%, but one soft polar mode was 30% too low."}, "notes": ["The force constants are from frozen waves at 14 distinct wavevectors, on a superlattice that is at least 17 Å across.", "The LO–TO splitting is from Born charges and ε∞ found by perturbation theory with r²SCAN.", "The optical frequencies at Γ are without the shift of the longitudinal modes.", "The sums over the modes are given whether or not the crystal survives to each temperature, and leave out anharmonicity and thermal expansion.", "An instability between the calculated wavevectors could be missed, as could a weak one to a uniform strain.", "The Debye temperature is that of a Debye spectrum with the same mean frequency, and can lie far from the usual one, which rests on the sound waves.", "The dispersion's lines are in the reciprocal axes of the conventional cell, and run from Γ up to the wave that doubles the primitive cell. A point with * is interpolated, which is least sure for the lowest branches, and can make a real mode imaginary. At ζ = 0 the longitudinal modes have their shift for that direction.", "The remaining notes are on the crystal's structure and ground state.", "A crystal with this formula and space group has been made, but this one began from another, predicted structure, and needn't have the same arrangement of atoms.", "The gap in r²SCAN+rVV10 is typically 20 to 30% too narrow, by our tests."], "values": {"has_imaginary_modes": false, "highest_frequency_cm-1": 353, "optical_frequencies_at_gamma_cm-1": [163, 163, 255, 255, 323, 328], "highest_longitudinal_frequency_at_gamma_cm-1": 350, "frequencies_at_zone_boundary_cm-1": {"A": [29, 29, 58, 168, 168, 253, 253, 315, 353], "L": [67, 108, 185, 201, 244, 262, 277, 322, 329], "M": [69, 109, 190, 203, 241, 262, 275, 326, 329]}, "dispersion_cm-1": {"(ζ, 0, 0)": {"ζ = 0": [0, 0, 0, 163, 255, 255, 323, 328, 342], "ζ = 1/8*": [23, 41, 79, 174, 252, 262, 319, 321, 341], "ζ = 1/4*": [50, 78, 144, 192, 245, 259, 298, 315, 344], "ζ = 3/8*": [66, 103, 181, 198, 243, 254, 281, 317, 340], "ζ = 1/2": [69, 109, 190, 203, 241, 262, 275, 326, 329]}, "(ζ, ζ, 0)": {"ζ = 0": [0, 0, 0, 163, 255, 255, 323, 328, 342], "ζ = 1/6": [56, 96, 157, 210, 245, 254, 299, 313, 339], "ζ = 1/4*": [66, 142, 188, 236, 243, 246, 295, 312, 326], "ζ = 1/3": [65, 180, 180, 241, 246, 246, 302, 302, 319], "ζ = 1/2": [69, 109, 190, 203, 241, 262, 275, 326, 329]}, "(0, 0, ζ)": {"ζ = 0": [0, 0, 0, 163, 163, 255, 255, 323, 350], "ζ = 1/8*": [20, 20, 21, 167, 167, 253, 253, 321, 351], "ζ = 1/4*": [30, 30, 40, 173, 173, 248, 248, 319, 352], "ζ = 3/8*": [31, 31, 53, 172, 172, 250, 250, 316, 353], "ζ = 1/2": [29, 29, 58, 168, 168, 253, 253, 315, 353]}}, "density_of_states": {"bin_width_cm-1": 20, "percent_of_modes": [0, 1, 4, 9, 3, 4, 3, 2, 4, 8, 4, 4, 21, 3, 7, 13, 10, 2]}, "mean_frequency_cm-1": 219, "mean_frequency_by_element_cm-1": {"Zr": 155, "S": 251}, "debye_temperature_of_the_mean_frequency_K": 421, "widest_gap_cm-1": 0, "zero_point_energy_meV_per_atom": 40.8, "vibrational_free_energy_meV_per_atom": {"50 K": 40, "100 K": 38, "200 K": 23, "298 K": -2, "600 K": -118, "1000 K": -331}, "vibrational_entropy_J_per_K_mol_atoms": {"50 K": 2.7, "100 K": 8.3, "200 K": 19.6, "298 K": 28.1, "600 K": 44.6, "1000 K": 57.1}, "isochoric_heat_capacity_J_per_K_mol_atoms": {"50 K": 4.8, "100 K": 12.1, "200 K": 19.9, "298 K": 22.5, "600 K": 24.3, "1000 K": 24.7}, "isochoric_specific_heat_at_298_K_J_per_g_K": 0.434, "mean_on_site_force_constant_N_per_m": {"Zr": 175, "S": 128}, "rms_displacement_along_one_axis_at_298_K_Å": {"Zr": 0.104, "S": 0.098}, "rms_displacement_along_one_axis_at_0_K_Å": {"Zr": 0.042, "S": 0.051}, "rms_displacement_by_axis_at_298_K_Å": {"Zr": {"c": 0.141, "perpendicular to c": 0.08}, "S": {"c": 0.111, "perpendicular to c": 0.091}}}, "measured": ["Measured: heat capacity 68.8 J/(mol K) (298 K).", "Measured: heat capacity 68.8 J/(mol K), or 22.9 J/(K·mol of atoms) (298 K).", "Measured: highest zone-centre phonon 334 cm⁻¹ (1T trigonal, 300 K, micro-Raman spectroscopy).", "Measured: highest zone-centre phonon 332.7 cm⁻¹ (1T trigonal (phase I), powder, Raman scattering).", "Measured: standard entropy 18.7 cal/(mol K), or 26.1 J/(K·mol of atoms) (298 K).", "Measured: standard entropy 18.7 cal/(mol K) (298 K)."], "structure": {"cell": {"a": 3.674, "c": 5.862}, "sites": [["Zr", "1a", 0, 0, 0], ["S", "2d", "1/3", "2/3", 0.2461]], "relaxed_in": "r²SCAN+rVV10", "starting_structure": "a guess, made by putting other elements into another crystal's structure, and relaxing or resizing it with learned potentials"}, "ground_state": {"method": "r²SCAN+rVV10", "program": "dft", "energy_above_hull_meV_per_atom": 0, "magnetic_order": "none"}, "notes_on_the_results": {"notes": ["The zone's boundary is listed only where a wave doubles the cell. The softest mode there has 62% of its kinetic energy on Zr and 38% on S, and moves the atoms mostly perpendicular to c.", "The spectrum has no gap wider than 6 cm⁻¹.", "The remaining notes are on the crystal's structure and ground state.", "The crystal's relaxation began in space group P-3m1 with 9 atoms in the primitive cell, and ended within 0.03 Å of a smaller cell in that group."]}, "run_times": {"this_property": ["r²SCAN+rVV10 single point, 5 runs (3 atoms, 576 k-points): 8 to 21 s each on 4 vCPUs (AMD EPYC), summing to 90 s.", "r²SCAN+rVV10 single point, 44 runs: from 6 s (6 atoms, 288 k-points) to 28 s (18 atoms, 96 k-points) on 16 vCPUs, summing to 11 min.", "r²SCAN DFPT permittivity and Born charges with their ground state (3 atoms, 288 k-points, further k-points of its own for the field's response): 18 s on 4 vCPUs (AMD EPYC).", "phonopy, phonon spectrum and thermal properties from given force constants (3 atoms): 2 s on 4 vCPUs (Intel Xeon).", "phonopy, phonon density of states from given force constants (3 atoms): 1 s on 4 vCPUs (Intel Xeon).", "phonopy, phonon dispersion from given force constants (3 atoms): 1 s on 4 vCPUs (Intel Xeon).", "Together these used 3.1 vCPU-hours."]}}